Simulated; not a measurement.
{"material": "amorphous As₁₉Se₆₇Te₁₄", "family": "selector and phase-change alloys", "design": {"base": "Se", "second": "Te", "second_percent": 14, "third": "As", "third_percent": 19, "fourth": null, "fourth_percent": 0}, "nominal_atomic_percent": {"As": 19.0, "Se": 67.0, "Te": 14.0}, "method": "One cell of this glass, which learned potentials quenched from the melt and DFT then relaxed. One cell's values scatter about the glass's. The melts were cooled under a load, which was chosen to bring six trial glasses near their measured densities. So fast a quench leaves more disorder than a real glass has, and the composition may really crystallise or unmix. VASP then calculated the cells in r²SCAN+rVV10 at one k-point, without spin. A cell counts as relaxed if no force is over 0.15 eV/Å. A learned potential proposes how the ions follow a strain or a field, and directions in which it slides are pinned. That can leave one cell's modulus a fifth too high. The moduli are Voigt's averages, an upper bound. Neighbours are counted within 0.4 Å of the sum of their covalent radii but not across four-membered rings, and their means are over the atoms. The mean bond length averages each kind of bond's median. The formation energy is from the elements' crystals and molecules, whose runs had their own cutoff and k-meshes, with no correction. The electrons' responses are plain r²SCAN's. The spectrum is of independent electrons on a finer mesh, with the empty bands raised by HSE06's shift. Tauc's line is fitted where α is 100,000 to 400,000 per cm. The index is at 1550 nm, from that spectrum alone. The index leaves out the defects' absorption, below the Tauc gap or under 0.25 eV in r²SCAN. A nearly gapless cell's index can be a fifth from the others'.", "check_against_measurements": {"summary": "Against measurements on chalcogenide films and glasses, this method's mean error, and its root-mean-square error in a change, were: density 3% low and 4% (32 cases, and 1 with no value); Young's modulus 14% low and 20% (32 cases); index 7% high and 11% (18 cases); dielectric constant κ 4% high and 24% (8 cases, and 2 with no value); Tauc gap 22% low and 29% (27 cases). Over amorphous materials of all sorts, they were 1% high and 2% for 50 bond lengths, and 1% high and 13% for 53 coordination numbers. Between like materials the Tauc gap did no better than predicting no change. There were too few cases to judge dielectric constant κ. No formation energy or thermal conductivity was compared.", "properties": {"density": {"bar": "met", "least_change_taken_as_resolved": "10%"}, "Young's modulus": {"bar": "missed, with an error in a change of 20%, against a bar of 13% and 44% for predicting no change", "least_change_taken_as_resolved": "22%"}, "refractive index": {"bar": "missed, with an error in a change of 11%, against a bar of 3.5% and 22% for predicting no change", "least_change_taken_as_resolved": "13%"}, "mean bond length": {"bar": "missed, with an error in a change of 2.7% among films, against a bar of 2% and 22% for predicting no change", "least_change_taken_as_resolved": "4%"}, "mean coordination number": {"bar": "missed, with an error in a change of 13% (15% among films), against a bar of 10% and 69% for predicting no change", "least_change_taken_as_resolved": "17%"}}, "failed": {"Tauc gap, between like materials": "an error in a change of 29%, against a bar of 9% and 24% for predicting no change"}}, "atoms_in_the_cell": {"As": 18, "Se": 65, "Te": 14}, "density_g_per_cm3": 4.475, "youngs_modulus_gpa": 12.489, "mean_coordination": 2.268, "mean_bond_length_angstrom": 2.467, "formation_energy_ev_per_atom": 0.051, "bulk_modulus_gpa": 11.385, "shear_modulus_gpa": 4.741, "failures": [], "structure_from_the_learned_potential": {"cubic_cell_side_angstrom": 14.439, "positions_angstrom": {"As": [[10.272, 4.642, 0.063], [3.243, 4.614, 3.397], [2.441, 13.901, 13.152], [8.969, 9.227, 0.849], [4.538, 5.192, 6.481], [9.242, 13.52, 4.778], [9.77, 9.989, 10.34], [11.211, 4.489, 6.784], [0.559, 11.258, 4.129], [1.421, 7.301, 1.722], [4.247, 12.335, 10.172], [10.465, 12.306, 8.247], [4.535, 2.867, 0.561], [5.307, 1.718, 11.812], [0.397, 0.299, 4.713], [0.39, 5.154, 6.875], [3.169, 0.811, 6.978], [14.171, 14.28, 1.136]], "Se": [[10.397, 7.709, 13.991], [1.431, 4.321, 12.985], [6.166, 14.428, 13.23], [1.148, 8.806, 6.712], [3.079, 0.933, 11.324], [8.77, 13.249, 2.45], [7.006, 5.238, 12.857], [6.311, 5.613, 4.957], [9.206, 8.013, 5.852], [6.754, 0.841, 10.07], [11.954, 10.062, 5.258], [13.783, 4.867, 9.057], [5.513, 3.107, 7.144], [7.702, 10.553, 13.771], [4.068, 5.703, 1.496], [10.375, 5.793, 3.543], [5.544, 13.774, 8.725], [4.111, 8.035, 8.637], [3.605, 2.646, 8.47], [14.146, 4.73, 0.077], [1.739, 2.111, 5.513], [8.371, 11.879, 9.363], [7.196, 11.196, 5.665], [5.8, 10.625, 10.9], [0.293, 2.919, 9.954], [1.977, 6.308, 11.844], [5.709, 14.278, 3.965], [10.64, 0.945, 4.242], [12.206, 4.515, 13.044], [8.137, 2.176, 1.764], [0.377, 13.104, 12.085], [3.6, 7.406, 13.193], [7.457, 4.067, 10.851], [11.973, 1.114, 12.331], [2.96, 2.459, 2.316], [1.015, 1.168, 14.027], [0.967, 5.579, 3.277], [9.601, 4.185, 5.031], [13.861, 7.284, 6.291], [9.109, 2.46, 14.096], [10.996, 9.978, 8.256], [13.187, 4.08, 5.498], [6.43, 3.781, 1.846], [1.922, 13.197, 3.607], [3.767, 11.276, 8.039], [2.567, 9.076, 3.066], [10.717, 2.388, 7.857], [8.16, 8.157, 9.771], [14.101, 8.401, 9.741], [14.024, 10.892, 1.919], [10.389, 10.064, 3.339], [4.83, 0.432, 0.685], [11.602, 4.387, 2.055], [11.824, 0.957, 6.238], [7.641, 7.272, 1.263], [5.24, 5.995, 8.669], [2.947, 8.264, 5.254], [1.066, 11.562, 10.496], [1.535, 13.952, 8.173], [11.717, 12.44, 10.346], [13.955, 1.527, 2.85], [1.054, 9.336, 11.346], [10.408, 14.117, 11.373], [7.315, 0.401, 5.511], [10.799, 12.026, 2.148]], "Te": [[11.883, 7.825, 10.933], [9.517, 6.594, 8.21], [13.841, 0.83, 8.755], [5.845, 7.371, 12.008], [5.095, 11.755, 4.476], [12.701, 8.721, 13.494], [11.767, 0.72, 0.422], [12.982, 12.352, 5.5], [9.922, 4.516, 10.434], [6.761, 8.171, 5.38], [6.018, 9.809, 8.365], [5.342, 8.401, 1.808], [13.41, 8.425, 2.186], [6.319, 11.067, 1.547]]}}, "structure_relaxed_by_dft": {"cubic_cell_side_angstrom": 14.53, "positions_angstrom": {"As": [[10.254, 4.561, 0.41], [3.231, 4.521, 3.337], [2.386, 13.941, 13.11], [9.168, 9.16, 1.076], [4.655, 5.25, 6.426], [9.111, 13.591, 4.791], [10.114, 9.968, 10.303], [11.69, 4.618, 7.167], [0.602, 11.384, 4.078], [1.61, 7.197, 1.686], [4.565, 12.43, 10.411], [10.93, 12.314, 8.05], [4.463, 2.866, 0.431], [5.232, 1.774, 11.751], [0.46, 0.298, 4.65], [0.621, 5.141, 6.944], [3.223, 0.831, 6.959], [14.239, 14.355, 1.009]], "Se": [[10.53, 7.643, 14.274], [1.266, 4.43, 13.3], [6.205, 0.127, 13.181], [1.181, 8.799, 6.692], [3.05, 0.808, 11.233], [8.924, 13.347, 2.382], [6.971, 5.343, 13.034], [6.435, 5.618, 4.865], [8.928, 8.338, 5.869], [6.872, 0.905, 10.132], [12.3, 10.164, 5.243], [14.255, 4.885, 9.204], [5.596, 3.178, 7.22], [7.851, 10.571, 14.161], [3.877, 5.773, 1.411], [10.573, 5.892, 3.769], [5.627, 13.921, 8.847], [4.416, 8.3, 8.63], [3.635, 2.701, 8.453], [13.999, 4.798, 0.25], [1.831, 2.106, 5.415], [8.713, 12.694, 8.425], [6.88, 11.066, 5.371], [6.337, 10.834, 10.994], [0.555, 2.826, 10.002], [1.848, 6.352, 12.072], [5.513, 14.097, 3.706], [10.337, 1.105, 4.48], [12.074, 4.494, 13.306], [7.979, 2.237, 1.927], [0.354, 13.198, 11.999], [3.501, 7.595, 13.283], [7.334, 4.063, 11.073], [11.805, 0.963, 12.366], [2.825, 2.451, 2.138], [0.964, 1.149, 13.973], [0.963, 5.577, 3.292], [9.871, 4.52, 5.528], [14.017, 7.207, 6.382], [9.097, 2.432, 14.402], [11.072, 9.885, 8.114], [13.47, 3.86, 5.772], [6.291, 3.841, 1.82], [1.938, 13.33, 3.449], [3.989, 11.368, 8.329], [2.603, 9.043, 3.056], [10.819, 2.466, 8.017], [8.216, 8.195, 9.834], [13.963, 8.494, 9.852], [14.154, 10.978, 1.874], [10.556, 10.274, 3.551], [4.864, 0.491, 0.591], [11.642, 4.258, 2.391], [11.758, 1.054, 6.332], [7.739, 7.202, 1.349], [5.256, 6.129, 8.636], [2.954, 8.214, 5.236], [1.189, 11.605, 10.486], [1.574, 14.042, 8.127], [11.9, 12.212, 10.447], [13.919, 1.419, 2.794], [0.955, 9.429, 11.367], [10.472, 13.785, 11.473], [7.066, 0.345, 5.225], [10.998, 12.173, 2.2]], "Te": [[11.765, 8.01, 11.083], [8.986, 6.505, 7.996], [14.03, 0.906, 8.652], [5.751, 7.417, 12.134], [4.578, 11.896, 4.74], [12.851, 8.667, 13.888], [11.805, 0.688, 0.381], [13.226, 12.524, 5.546], [9.657, 4.804, 10.337], [6.52, 8.275, 5.182], [6.425, 10.057, 8.552], [5.565, 8.377, 2.074], [13.54, 8.501, 2.175], [6.551, 11.037, 1.774]]}}, "run_times": ["melt and quench on a learned NEP in LAMMPS, and an anneal on PET-MAD-S 1.6, 6 runs (97 to 103 atoms): 1,052 to 1,222 s each on 4 vCPUs (AMD EPYC).", "r²SCAN+rVV10 relaxation in VASP, 6 runs (97 to 103 atoms): 688 to 1,768 s each on 16 vCPUs (AMD EPYC, Intel Xeon).", "r²SCAN response to a field in VASP, with no result, 2 runs: 139 to 153 s each on 16 vCPUs (AMD EPYC).", "r²SCAN+rVV10 elastic constants in VASP, 6 runs (97 to 103 atoms): 1,088 to 1,938 s each on 16 vCPUs (AMD EPYC, Intel Xeon).", "HSE06 levels in VASP, 4 runs (97 to 103 atoms): 163 to 314 s each on 16 vCPUs (AMD EPYC, Intel Xeon).", "r²SCAN optical spectrum in VASP, 4 runs (97 to 103 atoms): 622 to 1,001 s each on 16 vCPUs (AMD EPYC).", "r²SCAN response to a field in VASP, 2 runs (103 atoms): 2,570 to 3,938 s each on 16 vCPUs (AMD EPYC).", "r²SCAN+rVV10 force constants in VASP, 2 runs (103 atoms): 659 to 1,061 s each on 16 vCPUs (AMD EPYC, Intel Xeon)."]}